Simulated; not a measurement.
{"molecule": "Mo(CO)3", "what": "How tricarbonylmolybdenum ionises, takes up an electron and breaks into ions, in the gas", "formula": "C3MoO3", "ligands": {"CO": "carbonyl"}, "about": "Each species is calculated as one molecule in vacuum, in its lowest form found. Molecules are chosen to fill series, and some have never been made.", "series": ["The ions of M(CO)3, in the gas", "The ions of Mo(CO)2L (L neutral), in the gas", "The ions of MoClₙ(CO)3, in the gas", "The ions of MoBrₙ(CO)3, in the gas", "The ions of Mo(CO)ₙ, in the gas", "The ions of Mo(CO)₃₋ₙ(PF3)ₙ, in the gas", "Ions by the loss of CO from M(CO)3, in the gas", "Ions by the loss of CO from Mo(CO)2L (L neutral), in the gas", "Ions by the loss of L from Mo(CO)2L (L neutral), in the gas", "Ions by the loss of CO from MoClₙ(CO)3, in the gas", "Ions by the loss of CO from MoBrₙ(CO)3, in the gas", "Ions by the loss of CO from Mo(CO)ₙ, in the gas"], "method": {"program": "PySCF 2.15.1, with density fitting. Our own code converges most of its orbitals, by direct minimisation, moves the atoms, and does some of its sums in a faster order.", "structures": "Relaxed in ωB97X-D3(BJ) and def2-TZVP (def2-SVP on C and H past 12 atoms), with core potentials beyond Kr, and with diffuse s and p functions for an anion. Differences of its forces gave the harmonic vibrations. Hirshfeld's charges and spins rest on spherical, spin-restricted Hartree–Fock atoms in their ground configurations, with fractional fillings.", "search": "A neutral's shapes, conformers and spins were searched with the learned potential OrbMol-v2, and then with DFT. Each ion was relaxed in its likely spins, first in def2-SVP, from the neutral's structure, from forms that the potential proposed and, with up to 8 atoms, from stretched and bent ones. It's the lowest form that any start reached, even if its bonds changed. Other isomers weren't searched for, and may lie lower.", "energies": "Differences of single points on those structures, with all electrons and scalar relativity (X2C), in x2c-TZVPPall with diffuse s, p and d functions (on H, x2c-TZVPall with a diffuse s). Each electronic state is the lowest found in ωB97X-D3(BJ), and the other methods start from it. Open shells are unrestricted, and so is a singlet where that was found to lower it. The main method is ωB97M-V, whose VV10 term is added after convergence, and B2GP-PLYP is a double hybrid. Each species has the spin that is lowest in ωB97M-V, unless all three other functionals put another lower. PBE0, and r²SCAN more so, tend to spread a hole or an extra electron too widely, which makes such ions too stable. An anion counts only if it holds its electron, in ωB97M-V and at its own structure, since the energy of one that doesn't depends on the basis.", "CCSD(T)": "On BHandHLYP's determinant of the same state, in x2c-QZVPPall with diffuse s to f functions (on H, x2c-TZVPPall with diffuse s and p). The empty orbitals are cut to the natural ones with fillings over about 10⁻⁴, and MP2 adds the rest. The valence is correlated, with the outer core of groups 1 to 12 and the filled d shell of groups 13 and 14. It isn't extrapolated to a complete basis.", "shared_terms": "Every method's value includes the same spin–orbit shift, from two-component X2C with Boettger's screening, in a split-valence basis, with 30% exact and 70% non-collinear Slater exchange, whose spin part is scaled where a transition metal's spin would otherwise change. In tests that scaling itself lowered a state by up to 0.14 eV (2% of an ionisation energy), and which states had it isn't recorded. The shift can also miss much of a degenerate level's lowering, which matters most in small radicals of heavy metals. Adiabatic values and thresholds are for 0 K, with the same unscaled zero-point energies. Vertical ones have none. An affinity is positive where the anion lies below the neutral.", "neutrals_whose_search_was_refined_in_PBE0-D3(BJ)_in_dft": ["Mo(CO)3", "Mo(CO)2", "CO"]}, "checks_against_measurements": ["On 24 measured vertical ionisation energies of transition metals' compounds (d⁰ and d¹⁰ halides and oxides, metallocenes and two carbonyls), ωB97M-V is off by a mean of 0.22 eV (2.3%), which passes the limit of 5% that was set beforehand, as do its trends. Its mean signed error is -0.7%, and its largest is 0.64 eV. Its differences between related molecules are 32% off, and 27 of the 30 that are clearly not zero have the right sign. The other methods' mean errors are PBE0-D3(BJ) 3.5% on 24, r²SCAN-D4 4.2% on 24, B2GP-PLYP-D3(BJ) 4.2% on 24, CCSD(T) 1.6% on 16.", "On 23 measured adiabatic ionisation energies of transition metals' compounds (small oxides, carbonyls, Cp compounds and three monofluorides), ωB97M-V is off by a mean of 0.22 eV (2.9%), which passes the limit of 5% that was set beforehand, as do its trends. Its mean signed error is -1.8%, and its largest is 0.68 eV. Its differences between related molecules are 16% off, and 37 of the 38 that are clearly not zero have the right sign. The other methods' mean errors are PBE0-D3(BJ) 2.4% on 23, r²SCAN-D4 2.7% on 23, B2GP-PLYP-D3(BJ) 7.1% on 23, CCSD(T) 1.7% on 14.", "On 36 measured adiabatic electron affinities of transition metals' compounds (mostly oxides and carbonyls, with only two halides), ωB97M-V is off by a mean of 0.20 eV (9.8%), which passes the limit of 12% that was set beforehand, as do its trends. Its mean signed error is -5.6%, and its largest is 0.82 eV. Its differences between related molecules are 32% off, and 71 of the 72 that are clearly not zero have the right sign. The other methods' mean errors are PBE0-D3(BJ) 9.5% on 36, r²SCAN-D4 10.7% on 36, B2GP-PLYP-D3(BJ) 18.5% on 36, CCSD(T) 4.9% on 30.", "On 14 measured vertical detachment energies (two thirds of them of metal halides' closed-shell anions), ωB97M-V is off by a mean of 0.13 eV (2.7%), but that is too few to judge. It gave no value for 1 more. Its mean signed error is -2.0%, and its largest is 0.22 eV. Its differences between related molecules are 17% off, and 5 of the 5 that are clearly not zero have the right sign. The other methods' mean errors are PBE0-D3(BJ) 11.1% on 14, r²SCAN-D4 15.0% on 14, B2GP-PLYP-D3(BJ) 5.4% on 14, CCSD(T) 1.2% on 14.", "On 16 measured thresholds of dissociative ionisation (of halomethanes, three hydrides and three carbonyls), ωB97M-V is off by a mean of 0.25 eV (2.1%), which passes the limit of 3% that was set beforehand, as do its trends. It had no case like this one, so this counts as unchecked.", "Vertical affinities and the other thresholds have no check of their own."], "check_of_the_search": "120 of these molecules, of up to 25 atoms, were drawn at random and calculated again from other starts, with twice the search. Of 63 main-group ones, 59 kept their ionisation energies and adiabatic affinity within 0.05 eV (about 0.5% of an ionisation energy), and in 1 a value changed by over 0.2 eV or only one search found the ion. Of 57 with a transition metal, 54 kept their ionisation energies and adiabatic affinity within 0.05 eV (about 0.5% of an ionisation energy), and in none a value changed by over 0.2 eV or only one search found the ion.", "check_in_a_second_code": "Psi4 1.11 repeated ωB97M-V's single points for 56 small molecules drawn at random, from its own first guess and with no search for the electronic state. Of 99 adiabatic ionisation energies and affinities, 88 agree within 0.02 eV (about 0.2% of an ionisation energy, or 1% of an affinity), and 9 differ by over 0.1 eV. In 8 of those Psi4's total energies are the higher, as they would be if it stopped in a higher state. The median difference is 0.3 meV. ", "doubts": ["Some of these results are doubtful; see the notes after them."], "ionisation": {"vertical_ionisation_energy": {"eV": {"ωB97M-V": 8.07, "PBE0-D3(BJ)": 8.3, "r²SCAN-D4": 8.34, "B2GP-PLYP-D3(BJ)": 8.45, "CCSD(T)": 8.31}, "agreement": "They agree on its sign, and span 0.38 eV (5% of ωB97M-V's).", "of_which_eV": {"spin–orbit": -0.01}}, "adiabatic_ionisation_energy": {"eV": {"ωB97M-V": 7.71, "PBE0-D3(BJ)": 8.08, "r²SCAN-D4": 8.21, "B2GP-PLYP-D3(BJ)": 8.25, "CCSD(T)": 8.09}, "agreement": "They agree on its sign, and span 0.54 eV (7% of ωB97M-V's).", "of_which_eV": {"zero-point": -0.02, "spin–orbit": -0.01}}, "the_ion's_relaxation_from_the_neutral's_structure_in_ωB97M-V_eV": -0.34, "the_orbital_that_is_emptied_in_ωB97M-V": {"percent_on": {"Mo 4d": 70, "O 2p": 18, "C 2p": 9}, "rms_radius_Å": 1.7, "without_that_electron_it_is_a": "doublet"}}, "attachment": {"vertical_electron_affinity": {"eV": {"ωB97M-V": 1.03, "PBE0-D3(BJ)": 1.22, "r²SCAN-D4": 1.28, "B2GP-PLYP-D3(BJ)": 1.24, "CCSD(T)": 1.27}, "agreement": "They agree on its sign, and span 0.25 eV (24% of ωB97M-V's).", "of_which_eV": {"spin–orbit": 0.01}}, "adiabatic_electron_affinity": {"eV": {"ωB97M-V": 1.08, "PBE0-D3(BJ)": 1.28, "r²SCAN-D4": 1.35, "B2GP-PLYP-D3(BJ)": 1.33, "CCSD(T)": 1.36}, "agreement": "They agree on its sign, and span 0.28 eV (26% of ωB97M-V's).", "of_which_eV": {"zero-point": 0.01, "spin–orbit": 0.01}}, "anion's_vertical_detachment_energy": {"eV": {"ωB97M-V": 1.12, "PBE0-D3(BJ)": 1.3, "r²SCAN-D4": 1.36, "B2GP-PLYP-D3(BJ)": 1.32, "CCSD(T)": 1.35}, "agreement": "They agree on its sign, and span 0.24 eV (21% of ωB97M-V's).", "of_which_eV": {"spin–orbit": 0.01}}, "the_ion's_relaxation_from_the_neutral's_structure_in_ωB97M-V_eV": -0.03, "the_extra_electron's_orbital_in_the_relaxed_anion_in_ωB97M-V": {"percent_on": {"Mo 5s": 49, "C 2p": 9, "Mo 4d": 9, "C 2s": 8, "beyond the free atoms' filled and partly filled shells": 23}, "rms_radius_Å": 2.4, "without_that_electron_it_is_a": "singlet"}}, "breaking": {"a_threshold_is": "The least energy that an electron has to bring, for two parts at rest in their lowest forms. An ion can appear later than that, since no barrier or rate of breaking is calculated, and attachment happens only at the molecule's resonances, which aren't calculated either. A negative threshold means that the step gives out energy. To break a bond into neutrals or an ion pair, an electron usually has to excite the molecule first, which can take several eV more than the energy given. Only the breaks that are listed were calculated, and another, such as one within a ligand or the loss of H2 or HX, may need less.", "breaks": [{"parts": [{"species": "Mo(CO)2", "name": "dicarbonylmolybdenum", "spins": {"Mo(CO)2": "triplet", "Mo(CO)2⁺": "sextet", "Mo(CO)2⁻": "doublet"}, "in_ωB97M-V_eV": {"adiabatic ionisation energy": 6.62, "adiabatic electron affinity": 1.09}}, {"species": "CO", "name": "carbon monoxide", "spins": {"CO": "singlet", "CO⁺": "doublet"}, "in_ωB97M-V_eV": {"adiabatic ionisation energy": 14.21}, "notes": ["No form of CO⁻ was found that holds its electron and lies less than 1 eV above CO, in ωB97X-D3(BJ) and without zero-point energy."]}], "thresholds": [{"bond dissociation energy at 0 K": "Mo(CO)3 → Mo(CO)2 + CO", "eV": {"ωB97M-V": 2.36, "PBE0-D3(BJ)": 2.7, "r²SCAN-D4": 2.8, "B2GP-PLYP-D3(BJ)": 2.77, "CCSD(T)": 2.56}, "agreement": "They agree on its sign, and span 0.44 eV (19% of ωB97M-V's).", "of_which_eV": {"zero-point": -0.12, "spin–orbit": 0.0}}, {"dissociative ionisation": "e⁻ + Mo(CO)3 → Mo(CO)2⁺ + CO + 2 e⁻", "eV": {"ωB97M-V": 8.99, "PBE0-D3(BJ)": 9.77, "r²SCAN-D4": 10.12, "B2GP-PLYP-D3(BJ)": 9.89, "CCSD(T)": 9.37}, "agreement": "They agree on its sign, and span 1.13 eV (13% of ωB97M-V's).", "of_which_eV": {"zero-point": -0.16, "spin–orbit": 0.0}, "dissociation_energy_of_Mo(CO)3⁺_into_these_in_ωB97M-V_eV": 1.27}, {"dissociative ionisation": "e⁻ + Mo(CO)3 → Mo(CO)2 + CO⁺ + 2 e⁻", "eV": {"ωB97M-V": 16.58, "PBE0-D3(BJ)": 16.67, "r²SCAN-D4": 16.63, "B2GP-PLYP-D3(BJ)": 16.79, "CCSD(T)": 16.56}, "agreement": "They agree on its sign, and span 0.23 eV (1% of ωB97M-V's).", "of_which_eV": {"zero-point": -0.11, "spin–orbit": 0.0}, "dissociation_energy_of_Mo(CO)3⁺_into_these_in_ωB97M-V_eV": 8.87}, {"dissociative attachment": "e⁻ + Mo(CO)3 → Mo(CO)2⁻ + CO", "eV": {"ωB97M-V": 1.28, "PBE0-D3(BJ)": 1.43, "r²SCAN-D4": 1.41, "B2GP-PLYP-D3(BJ)": 1.42, "CCSD(T)": 1.1}, "agreement": "They agree on its sign, and span 0.33 eV (26% of ωB97M-V's).", "of_which_eV": {"zero-point": -0.13, "spin–orbit": -0.01}, "dissociation_energy_of_Mo(CO)3⁻_into_these_in_ωB97M-V_eV": 2.35}, {"ion pair": "e⁻ + Mo(CO)3 → Mo(CO)2⁻ + CO⁺ + e⁻", "eV": {"ωB97M-V": 15.49, "PBE0-D3(BJ)": 15.4, "r²SCAN-D4": 15.25, "B2GP-PLYP-D3(BJ)": 15.44, "CCSD(T)": 15.09}, "agreement": "They agree on its sign, and span 0.40 eV (3% of ωB97M-V's).", "of_which_eV": {"zero-point": -0.12, "spin–orbit": -0.01}}]}], "notes": ["In ωB97M-V the lowest dissociative ionisation here is e⁻ + Mo(CO)3 → Mo(CO)2⁺ + CO + 2 e⁻, at 8.99 eV. It's the lowest in the other methods too."]}, "structures": [{"species": "Mo(CO)3", "spin": "singlet", "in_ωB97X-D3(BJ)": {"parts": [{"part": "Mo", "count": 1, "Hirshfeld_charge_e": 0.5}, {"part": "CO", "count": 3, "distances_Å": {"Mo–C": 1.908}, "Hirshfeld_charge_e": -0.17}], "angles_degrees": {"C–Mo–C": [86]}, "zero_point_energy_eV": 0.692, "harmonic_wavenumbers_cm⁻¹": "93 95 108 414 428 428 501 501 517 643 644 689 1996 1996 2104", "atoms_Å": "Mo 0.000 0.000 0.000; C -0.175 1.319 -1.368; O -0.235 2.124 -2.191; C 1.149 1.250 0.871; O 1.864 2.015 1.355; C 1.560 -0.571 -0.939; O 2.515 -0.870 -1.512"}}, {"species": "Mo(CO)3⁺", "spin": "doublet", "⟨S²⟩_in_ωB97M-V": 0.75, "spins_relaxed": ["doublet", "quartet"], "electronic_energies_of_other_low_spins_over_this_one_eV": {"quartet": {"ωB97M-V": 0.16, "PBE0-D3(BJ)": 0.3, "r²SCAN-D4": 0.44, "B2GP-PLYP-D3(BJ)": 0.34}}, "starts_relaxed": {"by the learned potential": 36, "by DFT": 12}, "in_ωB97X-D3(BJ)": {"parts": [{"part": "Mo", "count": 1, "Hirshfeld_charge_e": 0.77, "Hirshfeld_spin": 0.78}, {"part": "CO", "count": 2, "distances_Å": {"Mo–C": 1.994}, "Hirshfeld_charge_e": 0.09, "Hirshfeld_spin": 0.08}, {"part": "CO", "count": 1, "distances_Å": {"Mo–C": 1.966}, "Hirshfeld_charge_e": 0.05, "Hirshfeld_spin": 0.05}], "angles_degrees": {"C–Mo–C": [82, 94]}, "zero_point_energy_eV": 0.673, "harmonic_wavenumbers_cm⁻¹": "82 90 107 355 380 386 393 404 450 479 586 604 2149 2158 2232", "atoms_Å": "Mo 0.000 0.000 0.000; C -0.284 1.009 -1.696; O -0.409 1.569 -2.668; C 1.539 1.129 0.576; O 2.431 1.755 0.868; C 1.396 -0.875 -1.073; O 2.214 -1.338 -1.703"}}, {"species": "Mo(CO)3⁻", "spin": "doublet", "⟨S²⟩_in_ωB97M-V": 0.76, "spins_relaxed": ["doublet", "quartet"], "starts_relaxed": {"by the learned potential": 32, "by DFT": 9}, "in_ωB97X-D3(BJ)": {"parts": [{"part": "Mo", "count": 1, "Hirshfeld_charge_e": -0.11, "Hirshfeld_spin": 0.94}, {"part": "CO", "count": 3, "distances_Å": {"Mo–C": 1.902}, "Hirshfeld_charge_e": -0.3, "Hirshfeld_spin": 0.02}], "angles_degrees": {"C–Mo–C": [84]}, "zero_point_energy_eV": 0.681, "harmonic_wavenumbers_cm⁻¹": "90 92 107 432 441 443 516 516 537 651 651 702 1895 1895 2019", "atoms_Å": "Mo 0.000 0.000 0.000; C 0.041 1.169 -1.500; O 0.095 1.886 -2.418; C 1.315 1.180 0.704; O 2.134 1.905 1.111; C 1.484 -0.827 -0.856; O 2.403 -1.309 -1.388"}}], "notes_on_the_results": {"doubts": ["ωB97M-V is 0.40 eV from CCSD(T) for e⁻ + Mo(CO)3 → Mo(CO)2⁻ + CO⁺ + e⁻ (and over 0.35 eV for the adiabatic ionisation energy and 1 more threshold), so the main value is unsure.", "CCSD(T) is unsure, since its triples move it by 1.11 eV for e⁻ + Mo(CO)3 → Mo(CO)2⁺ + CO + 2 e⁻.", "The singlet of Mo(CO)2 lies too close to its triplet to be sure of its spin."]}, "run_times": ["ωB97X-D3(BJ) relaxations of a neutral species, with its vibrations, and its single points in four functionals and with spin–orbit coupling, and its ions at that structure, its Hartree–Fock orbitals and its dipole in small fields, in PySCF (7 atoms): 567 s on 8 vCPUs (Intel Xeon).", "CCSD(T) in a quadruple-zeta basis, in PySCF, 12 runs (5 to 7 atoms): 230 to 4,331 s each on 16 vCPUs (AMD EPYC, Intel Xeon).", "search over the ions' shapes, conformers and spins, with the learned potential OrbMol-v2, 2 runs (5 to 7 atoms): 32 to 36 s each on 4 vCPUs (AMD EPYC).", "ωB97X-D3(BJ) relaxations of a cation, with its vibrations, and its single points in four functionals and with spin–orbit coupling, in PySCF (7 atoms): 955 s on 8 vCPUs (Intel Xeon).", "ωB97X-D3(BJ) relaxations of an anion, with its vibrations, and its single points in four functionals and with spin–orbit coupling, in PySCF (7 atoms): 1,132 s on 8 vCPUs (AMD EPYC).", "ωB97X-D3(BJ) relaxations of a neutral species, with its vibrations, and its single points in four functionals and with spin–orbit coupling, and its ions at that structure, its Hartree–Fock orbitals and its dipole in small fields, in PySCF, 2 runs (2 to 5 atoms): 21 to 993 s each on 4 vCPUs (AMD EPYC).", "ωB97X-D3(BJ) relaxations of a cation, with its vibrations, and its single points in four functionals and with spin–orbit coupling, in PySCF, 2 runs (2 to 5 atoms): 26 to 867 s each on 4 vCPUs (AMD EPYC, Intel Xeon).", "ωB97X-D3(BJ) relaxations of an anion, with its vibrations, and its single points in four functionals and with spin–orbit coupling, in PySCF (5 atoms): 1,333 s on 4 vCPUs (AMD EPYC).", "CCSD(T) in a quadruple-zeta basis, in PySCF, 2 runs (2 atoms): 7 to 11 s each on 4 vCPUs (AMD EPYC).", "ωB97X-D3(BJ) relaxations of an anion, in PySCF (2 atoms): 14 s on 4 vCPUs (AMD EPYC)."]}